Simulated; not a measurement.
{"formula": "SiPI", "space_group": "Pca2_1", "property": "orbital make-up of the electronic states", "method": {"name": "r²SCAN+rVV10, with Löwdin's projections of the states", "program": "our DFT code", "known_error": "In our tests on 61 crystals, our DFT code and VASP agreed within 0.05 eV on a centre and 1 point on a share nine times in ten, but another choice of orbitals often changes a share by 10 to 60% of itself, and typically moves a centre by 0.1 eV, or by 0.3 for an early metal's d and 0.7 for a metal's p."}, "notes": ["Our DFT code projects the states on free atoms' orbitals, made orthogonal by Löwdin's method, and our own script averages over energy, so counts and shares are approximate.", "A shell's centre is the mean energy of the middle 80% of its filled states, over all its element's atoms, and its marks are the means around their 10% and 90% points. Its count includes its share of the bonds, so a formally empty shell has one too.", "Energies are from the valence-band top, and states are counted down to −17 eV. A shell may have gaps between its marks, so its centre is a mean and needn't be a level. Weight in a distant band can pull a mark far out, and the centre too.", "The shares of the highest filled and the lowest empty state are means over any states that are degenerate with them. Those within 0.3 eV can differ, since a flatter band nearby can outweigh that state.", "These states are calculated without spin–orbit coupling, which would split I 5p.", "The remaining notes are on the crystal's structure and ground state.", "The gap in r²SCAN+rVV10 is typically 20 to 30% too narrow, by our tests.", "With spin–orbit coupling a gap in r²SCAN+rVV10 is usually too narrow, so it needn't be nearer the real one than the gap without."], "caution": "Some of these results are doubtful; see the notes after them.", "values": {"filled_shells": {"Si 3p": {"electrons_per_atom": 2.4, "centre_eV": null, "lower_mark_eV": null, "upper_mark_eV": -1.8}, "P 3p": {"electrons_per_atom": 3.7, "centre_eV": null, "lower_mark_eV": null, "upper_mark_eV": -0.4}, "I 5p": {"electrons_per_atom": 5.1, "centre_eV": -1.74, "lower_mark_eV": -4.2, "upper_mark_eV": -0.4}}, "shares_within_0.3_eV_of_the_valence_band_top_percent": {"I 5p": 58, "P 3p": 33, "Si 3p": 4, "the rest": 6}, "shares_within_0.3_eV_of_the_conduction_band_bottom_percent": {"Si 3p": 24, "P 3p": 22, "I 5p": 14, "the rest": 41}, "shares_of_the_highest_filled_state_percent": {"I 5p": 67, "P 3p": 26, "Si 3p": 2, "the rest": 5}, "shares_of_the_lowest_empty_state_percent": {"Si 3p": 24, "P 3p": 20, "I 5p": 16, "the rest": 40}}, "structure": {"cell": {"a": 6.322, "b": 9.075, "c": 5.955}, "sites": [["Si", "4a", 0.0954, 0.0999, 0], ["P", "4a", 0.0668, 0.1049, 0.3801], ["I", "4a", 0.0233, 0.652, 0.3877]], "relaxed_in": "r²SCAN+rVV10", "starting_structure": "a calculated one from the Alexandria database"}, "ground_state": {"method": "r²SCAN+rVV10", "program": "our DFT code", "energy_above_hull_meV_per_atom": 22, "magnetic_order": "none"}, "notes_on_the_results": {"notes": ["Part of Si 3p lies far down, among the s bands, which pull its lower mark down to −11.6 eV, and can pull its centre too, which comes out at −5.13 eV, so neither is given as a value.", "Part of P 3p lies far down, among the s bands, which pull its lower mark down to −7.3 eV, and can pull its centre too, which comes out at −2.88 eV, so neither is given as a value.", "The rest of the states lies in shells that aren't named, such as most elements' outer s, or in no orbital, as between the atoms. At the conduction-band bottom it is so large that the named shells are a poor description."]}, "run_times": {"this_property": ["Our DFT code, r²SCAN+rVV10 single point with density of states (12 atoms, 60 k-points, 540-point k-mesh for the density of states): 44 s on 16 vCPUs (Intel Xeon)."]}}